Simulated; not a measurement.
{"formula": "NaMnF3", "space_group": "Pnma", "property": "the elastic constants, and the bulk, shear and Young's moduli", "method": {"name": "small strains, starting from the crystal as relaxed in PBE+D3", "program": "our DFT code", "run_in": "PBE+D3", "as_run": ["Our DFT code strained the relaxed crystal, in PBE+D3."], "in_general": "The cell is strained slightly along each independent direction, its atoms are relaxed, and the elastic constants are read from the stresses, in the ground state's own method and magnetic order. The moduli are Hill's means for a dense polycrystal at 0 K. They say how a perfect crystal gives at first, and nothing of when it yields or breaks. Our DFT code, VASP or ABINIT gives the forces and stresses, and our own scripts fit the constants to them. Outside our DFT code they also relax the atoms, and they correct VASP's stress for its cutoff."}, "notes": ["Our DFT code strained the relaxed crystal, in PBE+D3."], "structure": {"cell": {"a": 5.778, "b": 8.022, "c": 5.546}, "sites": [["Na", "4c", 0.0584, 0.25, 0.5162], ["Mn", "4a", 0, 0, 0], ["F", "4c", 0.4474, 0.25, 0.3811], ["F", "8d", 0.1962, 0.5626, 0.3083]], "relaxed_in": "PBE+D3", "starting_structure": "a measured one from the Crystallography Open Database"}, "values": {"bulk_modulus_in_GPa": 63, "shear_modulus_in_GPa": 26, "Young's_modulus_in_GPa": 68}, "notes_on_the_results": {"notes": ["Elastic constants in GPa (atoms relaxed under strains of about 1%, x along a and y in the plane of a and b): C₁₁ = 113, C₁₂ = 43.2, C₁₃ = 51.4, C₂₂ = 98.9, C₂₃ = 38.7, C₃₃ = 90.0, C₄₄ = 21.0, C₅₅ = 27.9, C₆₆ = 25.4.", "A polycrystal, by Hill's mean: bulk modulus 62.7 GPa, shear modulus 25.9 GPa, Young's modulus 68.2 GPa, Poisson's ratio 0.32."]}, "run_times": {"this_calculation": ["Our DFT code, PBE+D3 relaxation in a fixed cell for the elastic constants, 7 runs (20 atoms, 72 k-points, spin-polarised): from 8 s (2 steps) to 1.9 min (4 steps) on 16 vCPUs, summing to 3.2 min."]}}